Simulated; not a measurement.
{"material": "AuSn on GaSb(001)", "family": "metallic compounds on III–V and II–VI semiconductors", "design": {"semiconductor": "GaSb", "face": "(001)", "contact": "AuSn"}, "name": "AuSn on GaSb(001)", "semiconductor": "GaSb", "semiconductor_face": "(001)", "contact": "AuSn", "contact_structure": "relaxed from COD 1510301", "contact_space_group": "P6_3/mmc", "spin": "none, so any magnetic order is left out", "terminating_element": null, "segregated_element": null, "method": "Periodic cells of alternating semiconductor and contact, each with two interfaces and its own orientation of the contact, which takes the strain. The learned potential PET-MAD chose each cell's endings and arrangement. Our DFT code then relaxed all but the semiconductor's middle in r²SCAN (PAW, 480 eV). A barrier joins r²SCAN's Fermi level to the bulk's HSE06 band edges through the electrostatic potential in that middle, with spin–orbit coupling in the valence edge. It and the interface energy are means of the cell's two interfaces. The interface energy is against the bulk semiconductor and the strained contact, whose strain energy is the learned potential's, at the chemical potentials given, which are in the middle of any range that is left free, and against the pure element for any added atoms. That with no reservoir has each cell at the potentials that favour it least, of those that the two crystals allow. A relaxation has settled once its forces are under 0.12 eV/Å and the next step promises under 0.03 eV, or once they are under 0.35 eV/Å and two steps have gained under 0.03 eV.", "check_against_measurements": {"summary": "This method failed its comparison with measurements on such contacts. Against 47 published barriers of cleanly laid contacts on III–V crystals, nearly all pure metals and two on an antimony-covered face, it was 0.30 eV off (root mean square), and 0.19 eV too low on average. The difference between two contacts on one crystal was 0.22 eV off, which is worse than the 0.17 eV of predicting none, though the difference between two semiconductors under one metal did beat that. These compounds, the ordered alloys and interface energies are unchecked. So these values are this method's, and aren't known to be a real contact's.", "properties": {}}, "notes": ["every interface is clean and at 0 K; the search lets the outer 3 to 4 Å of each crystal mix, which for a reactive metal can take up most or all of the contact, as that may be only 11 Å thick", "the search is short and can miss the lowest arrangement, and the barriers have no image lowering or band bending", "the k-mesh is shifted to leave out the zone's centre, so states at a band's very edge aren't sampled; a negative barrier means that the Fermi level lies in the band, and its size is rough", "VASP supplied the band edges' small steps from the k-mesh to the true extrema, and the spin–orbit shift"], "electron_barrier_eV": 0.45, "hole_barrier_eV": 0.09, "hse06_band_gap_eV": 0.54, "interface_energy_J_per_m2": 0.53, "interface_energy_with_no_reservoir_J_per_m2": 0.58, "values_are": "means over the cells", "cells_without_a_result": 0, "barrier_standard_error_eV": 0.1, "barrier_standard_error_is": "from the 0.14 eV by which such a contact's cells usually scatter", "chemical_potentials_against_the_elements_eV": {"Ga": -0.23, "Sb": -0.23, "Au": -0.19, "Sn": -0.19}, "cells": [{"contact_face": "(10-11)", "contact_strains_percent": [-0.4, -3.8], "area_angstrom2": 112.8, "formula": "Au33Ga54Sb54Sn38", "electron_barrier_eV": 0.44, "hole_barrier_eV": 0.09, "interface_energy_J_per_m2": 0.48, "k_mesh": [4, 2, 1], "largest_force_eV_per_angstrom": 0.05, "relaxation_settled": true, "thickest_mixed_layer_angstrom": 0.0, "contact_atoms": 71, "contact_atoms_over_3.6_angstrom_from_the_semiconductors": 56, "structure_from_the_learned_potential": {"lattice_angstrom": [[8.672, 0.0, 0.0], [0.0, 13.008, 0.0], [2.152, 5.519, 42.912]], "species": ["Sn", "Sn", "Sn", "Sn", "Au", "Au", "Au", "Au", "Sn", "Sn", "Au", "Au", "Au", "Au", "Sn", "Sn", "Sn", "Sn", "Sn", "Sn", "Sb", "Sb", "Sb", "Sb", "Sb", "Sb", "Ga", "Ga", "Ga", "Ga", "Ga", "Ga", "Sb", "Sb", "Sb", "Sb", "Sb", "Sb", "Ga", "Ga", "Ga", "Ga", "Ga", "Ga", "Sb", "Sb", "Sb", "Sb", "Sb", "Sb", "Ga", "Ga", "Ga", "Ga", "Ga", "Ga", "Sb", "Sb", "Sb", "Sb", "Sb", "Sb", "Ga", "Ga", "Ga", "Ga", "Ga", "Ga", "Sb", "Sb", "Sb", "Sb", "Sb", "Sb", "Ga", "Ga", "Ga", "Ga", "Ga", "Ga", "Sb", "Sb", "Sb", "Sb", "Sb", "Sb", "Ga", "Ga", "Ga", "Ga", "Ga", "Ga", "Sb", "Sb", "Sb", "Sb", "Sb", "Sb", "Ga", "Ga", "Ga", "Ga", "Ga", "Ga", "Sb", "Sb", "Sb", "Sb", "Sb", "Sb", "Ga", "Ga", "Ga", "Ga", "Ga", "Ga", "Sb", "Sb", "Sb", "Sb", "Sb", "Sb", "Ga", "Ga", "Ga", "Ga", "Ga", "Ga", "Sn", "Sn", "Au", "Sn", "Sn", "Sn", "Sn", "Au", "Au", "Au", "Au", "Sn", "Sn", "Au", "Au", "Au", "Au", "Sn", "Sn", "Sn", "Sn", "Sn", "Sn", "Au", "Au", "Au", "Au", "Sn", "Sn", "Sn", "Sn", "Au", "Au", "Au", "Au", "Sn", "Sn", "Sn", "Sn", "Au", "Au", "Au", "Au", "Sn", "Sn", "Sn", "Sn", "Au", "Au", "Au", "Au"], "cartesian_positions_angstrom": [[6.511, 12.869, -18.678], [2.172, 12.88, -18.705], [4.347, 6.296, -18.484], [0.009, 6.302, -18.495], [4.343, 8.826, -17.279], [0.005, 8.827, -17.279], [2.17, 2.241, -17.11], [6.508, 2.24, -17.109], [6.507, 4.746, -15.997], [2.169, 4.746, -16.0], [2.16, 12.666, -15.762], [6.497, 12.664, -15.751], [4.338, 6.367, -15.628], [8.675, 6.368, -15.635], [4.325, 11.054, -15.605], [8.665, 11.053, -15.603], [6.51, 8.332, -15.521], [2.174, 8.332, -15.52], [0.0, 1.447, -15.469], [4.336, 1.447, -15.47], [4.338, 3.011, -13.092], [8.675, 3.013, -13.094], [4.342, 7.026, -12.943], [0.007, 7.026, -12.946], [4.338, 9.988, -12.881], [0.002, 9.988, -12.881], [6.506, 2.234, -11.76], [2.169, 2.234, -11.759], [6.504, 10.645, -11.47], [2.168, 10.644, -11.469], [6.511, 6.581, -11.404], [2.173, 6.58, -11.403], [6.504, 0.004, -10.208], [2.17, 0.004, -10.208], [6.506, 4.319, -10.011], [2.17, 4.319, -10.01], [6.506, 8.647, -9.747], [2.17, 8.647, -9.746], [4.336, 0.01, -8.591], [0.0, 13.019, -8.592], [0.001, 4.344, -8.469], [4.338, 4.344, -8.469], [0.001, 8.67, -8.27], [4.338, 8.67, -8.27], [4.337, 2.15, -6.952], [4.336, 6.463, -6.857], [4.337, 10.911, -6.902], [0.001, 2.149, -6.952], [0.0, 6.462, -6.858], [0.0, 10.912, -6.903], [6.504, 10.84, -5.366], [6.504, 2.168, -5.366], [6.504, 6.504, -5.366], [2.168, 10.84, -5.366], [2.168, 2.168, -5.366], [2.168, 6.504, -5.366], [6.504, 13.008, -3.833], [6.504, 4.336, -3.833], [6.504, 8.672, -3.833], [2.168, 13.008, -3.833], [2.168, 4.336, -3.833], [2.168, 8.672, -3.833], [0.0, 8.672, -2.3], [0.0, 0.0, -2.3], [0.0, 4.336, -2.3], [4.336, 8.672, -2.3], [4.336, 0.0, -2.3], [4.336, 4.336, -2.3], [0.0, 10.84, -0.766], [0.0, 2.168, -0.766], [0.0, 6.504, -0.766], [4.336, 10.84, -0.766], [4.336, 2.168, -0.766], [4.336, 6.504, -0.766], [2.168, 6.504, 0.766], [2.168, 10.84, 0.766], [2.168, 2.168, 0.766], [6.504, 6.504, 0.766], [6.504, 10.84, 0.766], [6.504, 2.168, 0.766], [2.168, 8.672, 2.3], [2.168, 13.008, 2.3], [2.168, 4.336, 2.3], [6.504, 8.672, 2.3], [6.504, 13.008, 2.3], [6.504, 4.336, 2.3], [4.336, 4.336, 3.833], [4.336, 8.672, 3.833], [4.336, 0.0, 3.833], [0.0, 4.336, 3.833], [0.0, 8.672, 3.833], [0.0, 0.0, 3.833], [4.336, 6.504, 5.366], [4.336, 10.84, 5.366], [4.336, 2.168, 5.366], [0.0, 6.504, 5.366], [0.0, 10.84, 5.366], [0.0, 2.168, 5.366], [6.506, 2.167, 6.894], [6.51, 6.484, 6.91], [6.51, 10.852, 6.912], [2.165, 2.16, 6.892], [2.161, 6.486, 6.906], [2.161, 10.861, 6.908], [2.141, 8.675, 8.412], [6.523, 8.666, 8.426], [2.155, 4.3, 8.441], [6.518, 4.304, 8.455], [6.518, 0.027, 8.454], [2.161, 0.026, 8.461], [4.324, 8.657, 9.895], [4.329, 4.274, 9.96], [4.344, 0.007, 9.981], [8.676, 8.676, 10.0], [0.008, 4.282, 10.022], [-0.0, 0.082, 10.029], [4.275, 6.48, 11.391], [4.336, 10.805, 11.432], [8.643, 6.467, 11.504], [8.661, 10.896, 11.507], [4.363, 2.148, 11.589], [-0.008, 2.188, 11.716], [6.377, 6.428, 12.982], [2.173, 10.887, 12.98], [6.486, 10.853, 13.006], [2.174, 6.444, 13.071], [2.237, 2.128, 13.198], [6.45, 2.29, 13.291], [6.448, 8.644, 14.463], [2.201, 8.712, 14.478], [6.235, 4.514, 14.597], [3.432, 4.586, 14.711], [5.785, 12.757, 14.714], [2.868, 12.78, 14.716], [8.708, 5.772, 15.051], [2.169, 2.262, 15.758], [6.62, 2.059, 15.897], [8.656, 8.468, 16.004], [4.319, 8.516, 16.106], [8.701, 10.845, 17.319], [4.335, 10.941, 17.302], [6.545, 12.66, 17.444], [2.169, 12.724, 17.409], [8.673, 6.183, 17.832], [4.305, 5.979, 17.157], [6.529, 4.313, 17.47], [2.1, 4.3, 17.554], [4.36, 1.437, 17.925], [8.721, 1.476, 17.735], [6.46, 7.895, 17.814], [2.183, 7.928, 17.83], [8.611, 3.839, 19.331], [4.338, 3.965, 19.233], [2.15, 10.41, 19.181], [6.517, 10.39, 19.168], [6.496, 12.861, 20.43], [2.171, 12.873, 20.421], [8.658, 6.348, 20.682], [4.33, 6.339, 20.607], [8.669, 1.565, 20.838], [4.328, 1.603, 20.836], [2.188, 8.126, 20.779], [6.472, 8.127, 20.771], [6.465, 3.404, 21.087], [2.177, 3.41, 21.072], [8.666, 9.893, 21.057], [4.33, 9.954, 21.045], [2.159, 5.89, 22.442], [6.487, 5.894, 22.448], [4.339, 12.357, 22.448], [8.658, 12.33, 22.427], [8.663, 1.761, 23.803], [4.327, 1.781, 23.804], [2.163, 8.258, 23.9], [6.495, 8.259, 23.904], [2.154, 3.555, 23.952], [6.502, 3.559, 23.961], [4.328, 10.046, 23.999], [8.666, 10.045, 24.005]]}, "structure_relaxed_in_r2scan": {"lattice_angstrom": [[8.672, 0.0, 0.0], [0.0, 13.008, 0.0], [2.167, 5.496, 42.874]], "species": ["Sn", "Sn", "Sn", "Sn", "Au", "Au", "Au", "Au", "Sn", "Sn", "Au", "Au", "Au", "Au", "Sn", "Sn", "Sn", "Sn", "Sn", "Sn", "Sb", "Sb", "Sb", "Sb", "Sb", "Sb", "Ga", "Ga", "Ga", "Ga", "Ga", "Ga", "Sb", "Sb", "Sb", "Sb", "Sb", "Sb", "Ga", "Ga", "Ga", "Ga", "Ga", "Ga", "Sb", "Sb", "Sb", "Sb", "Sb", "Sb", "Ga", "Ga", "Ga", "Ga", "Ga", "Ga", "Sb", "Sb", "Sb", "Sb", "Sb", "Sb", "Ga", "Ga", "Ga", "Ga", "Ga", "Ga", "Sb", "Sb", "Sb", "Sb", "Sb", "Sb", "Ga", "Ga", "Ga", "Ga", "Ga", "Ga", "Sb", "Sb", "Sb", "Sb", "Sb", "Sb", "Ga", "Ga", "Ga", "Ga", "Ga", "Ga", "Sb", "Sb", "Sb", "Sb", "Sb", "Sb", "Ga", "Ga", "Ga", "Ga", "Ga", "Ga", "Sb", "Sb", "Sb", "Sb", "Sb", "Sb", "Ga", "Ga", "Ga", "Ga", "Ga", "Ga", "Sb", "Sb", "Sb", "Sb", "Sb", "Sb", "Ga", "Ga", "Ga", "Ga", "Ga", "Ga", "Sn", "Sn", "Au", "Sn", "Sn", "Sn", "Sn", "Au", "Au", "Au", "Au", "Sn", "Sn", "Au", "Au", "Au", "Au", "Sn", "Sn", "Sn", "Sn", "Sn", "Sn", "Au", "Au", "Au", "Au", "Sn", "Sn", "Sn", "Sn", "Au", "Au", "Au", "Au", "Sn", "Sn", "Sn", "Sn", "Au", "Au", "Au", "Au", "Sn", "Sn", "Sn", "Sn", "Au", "Au", "Au", "Au"], "cartesian_positions_angstrom": [[6.5, 12.874, -18.693], [2.163, 12.884, -18.728], [4.343, 6.279, -18.453], [0.006, 6.288, -18.468], [4.335, 8.823, -17.287], [0.001, 8.829, -17.284], [2.171, 2.233, -17.121], [6.503, 2.233, -17.129], [6.508, 4.712, -15.944], [2.172, 4.727, -15.965], [2.174, 12.68, -15.797], [6.511, 12.659, -15.748], [4.344, 6.38, -15.621], [8.674, 6.384, -15.637], [4.33, 11.084, -15.608], [8.692, 11.085, -15.602], [6.504, 8.338, -15.564], [2.172, 8.331, -15.563], [-0.006, 1.433, -15.504], [4.348, 1.432, -15.508], [4.342, 2.921, -13.092], [8.671, 2.932, -13.091], [4.336, 7.107, -12.947], [-0.001, 7.104, -12.955], [4.338, 10.045, -12.88], [0.002, 10.043, -12.878], [6.508, 2.195, -11.737], [2.169, 2.195, -11.742], [6.506, 10.673, -11.439], [2.171, 10.671, -11.438], [6.506, 6.589, -11.429], [2.167, 6.586, -11.431], [6.506, 0.004, -10.154], [2.169, 0.003, -10.156], [6.505, 4.317, -10.036], [2.169, 4.315, -10.037], [6.506, 8.644, -9.76], [2.168, 8.641, -9.76], [4.337, 0.007, -8.57], [0.001, 13.015, -8.57], [0.001, 4.346, -8.484], [4.337, 4.346, -8.484], [0.001, 8.667, -8.277], [4.337, 8.667, -8.279], [4.336, 2.155, -6.952], [4.336, 6.457, -6.864], [4.336, 10.908, -6.899], [0.0, 2.155, -6.952], [0.0, 6.457, -6.864], [0.0, 10.908, -6.899], [6.504, 10.84, -5.366], [6.504, 2.168, -5.366], [6.504, 6.504, -5.366], [2.168, 10.84, -5.366], [2.168, 2.168, -5.366], [2.168, 6.504, -5.366], [6.504, 13.008, -3.833], [6.504, 4.336, -3.833], [6.504, 8.672, -3.833], [2.168, 13.008, -3.833], [2.168, 4.336, -3.833], [2.168, 8.672, -3.833], [0.0, 8.672, -2.3], [0.0, 0.0, -2.3], [0.0, 4.336, -2.3], [4.336, 8.672, -2.3], [4.336, 0.0, -2.3], [4.336, 4.336, -2.3], [0.0, 10.84, -0.766], [0.0, 2.168, -0.766], [0.0, 6.504, -0.766], [4.336, 10.84, -0.766], [4.336, 2.168, -0.766], [4.336, 6.504, -0.766], [2.168, 6.504, 0.766], [2.168, 10.84, 0.766], [2.168, 2.168, 0.766], [6.504, 6.504, 0.766], [6.504, 10.84, 0.766], [6.504, 2.168, 0.766], [2.168, 8.672, 2.3], [2.168, 13.008, 2.3], [2.168, 4.336, 2.3], [6.504, 8.672, 2.3], [6.504, 13.008, 2.3], [6.504, 4.336, 2.3], [4.336, 4.336, 3.833], [4.336, 8.672, 3.833], [4.336, 0.0, 3.833], [0.0, 4.336, 3.833], [0.0, 8.672, 3.833], [0.0, 0.0, 3.833], [4.336, 6.504, 5.366], [4.336, 10.84, 5.366], [4.336, 2.168, 5.366], [0.0, 6.504, 5.366], [0.0, 10.84, 5.366], [0.0, 2.168, 5.366], [6.507, 2.166, 6.896], [6.51, 6.484, 6.914], [6.511, 10.852, 6.917], [2.165, 2.158, 6.893], [2.162, 6.486, 6.911], [2.161, 10.862, 6.912], [2.14, 8.675, 8.417], [6.525, 8.665, 8.433], [2.151, 4.299, 8.445], [6.522, 4.304, 8.459], [6.513, 0.028, 8.46], [2.162, 0.029, 8.468], [4.323, 8.673, 9.904], [4.33, 4.262, 9.957], [4.342, 0.004, 9.998], [8.678, 8.686, 10.008], [0.009, 4.284, 10.036], [-0.002, 0.088, 10.031], [4.284, 6.474, 11.385], [4.339, 10.807, 11.466], [8.646, 6.481, 11.52], [8.664, 10.902, 11.513], [4.366, 2.153, 11.606], [-0.008, 2.193, 11.735], [6.379, 6.406, 12.986], [2.164, 10.88, 13.001], [6.505, 10.85, 13.027], [2.19, 6.437, 13.058], [2.233, 2.104, 13.223], [6.457, 2.258, 13.302], [6.465, 8.628, 14.45], [2.186, 8.696, 14.471], [6.239, 4.49, 14.584], [3.422, 4.55, 14.71], [5.79, 12.759, 14.719], [2.865, 12.77, 14.734], [8.708, 5.754, 15.092], [2.141, 2.25, 15.79], [6.601, 2.07, 15.912], [8.658, 8.437, 16.021], [4.327, 8.534, 16.077], [8.697, 10.871, 17.281], [4.343, 10.955, 17.283], [6.54, 12.675, 17.46], [2.162, 12.705, 17.427], [8.669, 6.219, 17.888], [4.299, 6.014, 17.188], [6.513, 4.336, 17.462], [2.096, 4.337, 17.541], [4.349, 1.424, 17.97], [8.709, 1.436, 17.746], [6.442, 7.904, 17.795], [2.198, 7.942, 17.808], [8.606, 3.819, 19.27], [4.322, 3.975, 19.22], [2.162, 10.407, 19.172], [6.532, 10.395, 19.157], [6.487, 12.864, 20.415], [2.165, 12.882, 20.391], [8.663, 6.372, 20.701], [4.335, 6.37, 20.602], [8.657, 1.603, 20.868], [4.318, 1.619, 20.864], [2.19, 8.154, 20.796], [6.478, 8.154, 20.778], [6.455, 3.423, 21.037], [2.168, 3.418, 21.033], [8.675, 9.877, 21.038], [4.338, 9.945, 21.048], [2.175, 5.883, 22.403], [6.485, 5.887, 22.409], [4.353, 12.348, 22.418], [8.669, 12.318, 22.357], [8.666, 1.751, 23.787], [4.331, 1.79, 23.778], [2.167, 8.287, 23.855], [6.507, 8.292, 23.845], [2.15, 3.557, 23.942], [6.504, 3.56, 23.952], [4.335, 10.047, 24.004], [8.677, 10.06, 23.996]]}}, {"contact_face": "(10-11)", "contact_strains_percent": [5.0, 1.5], "area_angstrom2": 94.0, "formula": "Au27Ga45Sb45Sn29", "electron_barrier_eV": 0.45, "hole_barrier_eV": 0.09, "interface_energy_J_per_m2": 0.57, "rough_electron_barriers_at_the_semiconductors_upper_and_lower_faces_from_the_field_in_its_middle_eV": [0.51, 0.39], "k_mesh": [4, 4, 1], "largest_force_eV_per_angstrom": 0.055, "relaxation_settled": true, "thickest_mixed_layer_angstrom": 0.0, "contact_atoms": 56, "contact_atoms_over_3.6_angstrom_from_the_semiconductors": 39, "structure_from_the_learned_potential": {"lattice_angstrom": [[4.336, 8.672, 0.0], [-8.672, 4.336, 0.0], [1.794, 2.004, 42.334]], "species": ["Au", "Au", "Sn", "Sn", "Sn", "Au", "Au", "Au", "Au", "Sn", "Au", "Au", "Sn", "Au", "Sn", "Sn", "Sn", "Sb", "Sb", "Sb", "Sb", "Sb", "Ga", "Ga", "Ga", "Ga", "Ga", "Sb", "Sb", "Sb", "Sb", "Sb", "Ga", "Ga", "Ga", "Ga", "Ga", "Sb", "Sb", "Sb", "Sb", "Sb", "Ga", "Ga", "Ga", "Ga", "Ga", "Sb", "Sb", "Sb", "Sb", "Sb", "Ga", "Ga", "Ga", "Ga", "Ga", "Sb", "Sb", "Sb", "Sb", "Sb", "Ga", "Ga", "Ga", "Ga", "Ga", "Sb", "Sb", "Sb", "Sb", "Sb", "Ga", "Ga", "Ga", "Ga", "Ga", "Sb", "Sb", "Sb", "Sb", "Sb", "Ga", "Ga", "Ga", "Ga", "Ga", "Sb", "Sb", "Sb", "Sb", "Sb", "Ga", "Ga", "Ga", "Ga", "Ga", "Sb", "Sb", "Sb", "Sb", "Sb", "Ga", "Ga", "Ga", "Ga", "Ga", "Au", "Sn", "Sn", "Sn", "Au", "Au", "Sn", "Sn", "Sn", "Au", "Au", "Au", "Sn", "Au", "Sn", "Sn", "Sn", "Sn", "Au", "Sn", "Au", "Au", "Au", "Au", "Sn", "Sn", "Sn", "Au", "Au", "Au", "Sn", "Sn", "Sn", "Au", "Au", "Au", "Sn", "Sn", "Sn"], "cartesian_positions_angstrom": [[-2.47, 9.446, -18.474], [1.958, 3.665, -18.375], [-5.2, 10.494, -18.107], [-0.804, 4.651, -17.897], [-5.18, 3.261, -18.05], [-2.455, 2.226, -18.225], [-5.991, 5.888, -16.657], [2.571, 8.712, -16.611], [-1.604, 7.333, -16.587], [-2.326, 9.907, -15.734], [-0.664, 4.818, -15.163], [-5.016, 10.7, -15.379], [1.991, 4.116, -15.607], [-5.232, 3.6, -15.254], [-3.422, 5.695, -15.242], [-8.038, 4.583, -15.146], [0.442, 8.418, -14.844], [-4.335, 2.149, -13.191], [0.004, 2.473, -13.379], [-0.026, 6.324, -12.954], [-4.364, 10.108, -12.851], [-4.313, 7.171, -12.88], [-2.087, 2.227, -11.69], [-2.094, 10.733, -11.539], [-6.627, 6.601, -11.615], [2.124, 6.354, -11.396], [-2.156, 6.654, -11.402], [2.198, 8.692, -10.096], [-6.52, 4.349, -10.143], [-2.192, 4.355, -10.042], [-2.104, 8.729, -9.812], [2.116, 4.256, -9.829], [-4.32, 13.012, -8.522], [-4.373, 4.337, -8.519], [0.111, 8.694, -8.402], [-4.337, 8.669, -8.368], [-0.089, 4.326, -8.393], [0.01, 10.874, -6.91], [-4.337, 6.47, -6.905], [-4.338, 10.876, -6.91], [-0.011, 2.138, -6.909], [0.006, 6.51, -6.892], [2.168, 6.504, -5.366], [-2.168, 2.168, -5.366], [-2.168, 6.504, -5.366], [-2.168, 10.84, -5.366], [-6.504, 6.504, -5.366], [2.168, 8.672, -3.833], [-2.168, 4.336, -3.833], [-2.168, 8.672, -3.833], [-6.504, 4.336, -3.833], [-6.504, 8.672, -3.833], [-4.336, 8.672, -2.3], [0.0, 0.0, -2.3], [0.0, 4.336, -2.3], [0.0, 8.672, -2.3], [-4.336, 4.336, -2.3], [-4.336, 10.84, -0.766], [0.0, 2.168, -0.766], [0.0, 6.504, -0.766], [0.0, 10.84, -0.766], [-4.336, 6.504, -0.766], [-2.168, 6.504, 0.766], [-2.168, 10.84, 0.766], [-6.504, 6.504, 0.766], [2.168, 6.504, 0.766], [-2.168, 2.168, 0.766], [-2.168, 8.672, 2.3], [-6.504, 4.336, 2.3], [-6.504, 8.672, 2.3], [2.168, 8.672, 2.3], [-2.168, 4.336, 2.3], [0.0, 4.336, 3.833], [0.0, 8.672, 3.833], [-4.336, 4.336, 3.833], [-4.336, 8.672, 3.833], [0.0, 0.0, 3.833], [0.0, 6.504, 5.366], [0.0, 10.84, 5.366], [-4.336, 6.504, 5.366], [-4.336, 10.84, 5.366], [0.0, 2.168, 5.366], [-6.5, 6.512, 6.91], [2.166, 6.501, 6.914], [-2.17, 2.16, 6.91], [-2.172, 6.498, 6.902], [-2.165, 10.844, 6.897], [-2.224, 8.671, 8.417], [-6.442, 4.336, 8.426], [2.142, 8.667, 8.443], [-2.154, 4.335, 8.449], [2.164, 4.334, 8.474], [-8.631, 4.318, 9.889], [-0.083, 8.651, 9.951], [-4.35, 8.654, 10.039], [-4.286, 4.342, 10.031], [-0.007, 4.329, 10.027], [-4.359, 10.896, 11.507], [0.001, 2.088, 11.478], [-0.033, 10.8, 11.514], [-0.004, 6.528, 11.549], [-4.251, 6.502, 11.62], [-2.166, 1.23, 12.765], [2.156, 7.405, 12.897], [-2.209, 11.129, 13.061], [-6.506, 6.368, 13.047], [-2.043, 6.735, 13.294], [-6.057, 4.386, 14.626], [-2.356, 9.091, 14.799], [1.686, 3.888, 14.964], [-2.485, 2.44, 15.103], [-1.21, 4.924, 15.101], [3.005, 6.336, 15.101], [-0.005, 0.101, 15.334], [0.357, 7.218, 15.373], [-3.864, 5.76, 15.424], [-0.185, 9.832, 16.459], [-4.48, 8.375, 16.424], [-0.147, 2.647, 16.687], [-5.284, 3.596, 17.593], [-7.93, 4.624, 18.052], [-5.194, 10.806, 17.894], [-2.113, 8.592, 18.182], [-2.14, 1.296, 18.264], [-6.414, 7.148, 18.231], [0.709, 7.538, 18.125], [-0.904, 5.097, 17.994], [-3.644, 6.13, 18.147], [-3.003, 3.8, 19.54], [1.472, 5.297, 19.635], [-2.904, 11.053, 19.584], [0.62, 7.791, 20.946], [-8.069, 4.87, 20.919], [-3.759, 6.349, 20.949], [-2.087, 1.608, 21.104], [-6.577, 7.355, 21.11], [-2.101, 8.757, 21.066], [-4.914, 2.59, 21.14], [-0.62, 4.094, 21.229], [-4.858, 9.768, 21.225], [-1.365, 6.533, 22.644], [2.857, 8.011, 22.679], [-5.749, 5.21, 22.665], [-2.241, 1.827, 23.958], [-6.627, 7.619, 24.03], [-2.134, 8.995, 23.98]]}, "structure_relaxed_in_r2scan": {"lattice_angstrom": [[4.336, 8.672, 0.0], [-8.672, 4.336, 0.0], [1.822, 2.033, 42.364]], "species": ["Au", "Au", "Sn", "Sn", "Sn", "Au", "Au", "Au", "Au", "Sn", "Au", "Au", "Sn", "Au", "Sn", "Sn", "Sn", "Sb", "Sb", "Sb", "Sb", "Sb", "Ga", "Ga", "Ga", "Ga", "Ga", "Sb", "Sb", "Sb", "Sb", "Sb", "Ga", "Ga", "Ga", "Ga", "Ga", "Sb", "Sb", "Sb", "Sb", "Sb", "Ga", "Ga", "Ga", "Ga", "Ga", "Sb", "Sb", "Sb", "Sb", "Sb", "Ga", "Ga", "Ga", "Ga", "Ga", "Sb", "Sb", "Sb", "Sb", "Sb", "Ga", "Ga", "Ga", "Ga", "Ga", "Sb", "Sb", "Sb", "Sb", "Sb", "Ga", "Ga", "Ga", "Ga", "Ga", "Sb", "Sb", "Sb", "Sb", "Sb", "Ga", "Ga", "Ga", "Ga", "Ga", "Sb", "Sb", "Sb", "Sb", "Sb", "Ga", "Ga", "Ga", "Ga", "Ga", "Sb", "Sb", "Sb", "Sb", "Sb", "Ga", "Ga", "Ga", "Ga", "Ga", "Au", "Sn", "Sn", "Sn", "Au", "Au", "Sn", "Sn", "Sn", "Au", "Au", "Au", "Sn", "Au", "Sn", "Sn", "Sn", "Sn", "Au", "Sn", "Au", "Au", "Au", "Au", "Sn", "Sn", "Sn", "Au", "Au", "Au", "Sn", "Sn", "Sn", "Au", "Au", "Au", "Sn", "Sn", "Sn"], "cartesian_positions_angstrom": [[-2.444, 9.395, -18.464], [1.978, 3.668, -18.344], [-5.221, 10.533, -18.116], [-0.793, 4.66, -17.894], [-5.182, 3.19, -18.028], [-2.402, 2.219, -18.236], [-5.993, 5.918, -16.606], [2.594, 8.734, -16.567], [-1.532, 7.28, -16.578], [-2.344, 9.829, -15.694], [-0.661, 4.814, -15.154], [-5.017, 10.698, -15.388], [2.004, 4.094, -15.524], [-5.255, 3.577, -15.258], [-3.457, 5.702, -15.224], [-8.002, 4.565, -15.095], [0.472, 8.446, -14.812], [-4.35, 2.152, -13.182], [-0.014, 2.465, -13.374], [-0.035, 6.34, -12.964], [-4.378, 10.1, -12.849], [-4.312, 7.178, -12.867], [-2.106, 2.253, -11.684], [-2.111, 10.741, -11.541], [-6.633, 6.612, -11.61], [2.112, 6.357, -11.397], [-2.158, 6.651, -11.389], [2.185, 8.703, -10.101], [-6.527, 4.355, -10.139], [-2.189, 4.36, -10.023], [-2.101, 8.734, -9.812], [2.107, 4.259, -9.825], [-4.33, 13.018, -8.528], [-4.38, 4.338, -8.518], [0.111, 8.699, -8.403], [-4.337, 8.669, -8.374], [-0.088, 4.328, -8.382], [0.01, 10.877, -6.907], [-4.336, 6.472, -6.905], [-4.341, 10.877, -6.914], [-0.013, 2.136, -6.906], [0.006, 6.516, -6.889], [2.168, 6.504, -5.366], [-2.168, 2.168, -5.366], [-2.168, 6.504, -5.366], [-2.168, 10.84, -5.366], [-6.504, 6.504, -5.366], [2.168, 8.672, -3.833], [-2.168, 4.336, -3.833], [-2.168, 8.672, -3.833], [-6.504, 4.336, -3.833], [-6.504, 8.672, -3.833], [-4.336, 8.672, -2.3], [0.0, 0.0, -2.3], [0.0, 4.336, -2.3], [0.0, 8.672, -2.3], [-4.336, 4.336, -2.3], [-4.336, 10.84, -0.766], [0.0, 2.168, -0.766], [0.0, 6.504, -0.766], [0.0, 10.84, -0.766], [-4.336, 6.504, -0.766], [-2.168, 6.504, 0.766], [-2.168, 10.84, 0.766], [-6.504, 6.504, 0.766], [2.168, 6.504, 0.766], [-2.168, 2.168, 0.766], [-2.168, 8.672, 2.3], [-6.504, 4.336, 2.3], [-6.504, 8.672, 2.3], [2.168, 8.672, 2.3], [-2.168, 4.336, 2.3], [0.0, 4.336, 3.833], [0.0, 8.672, 3.833], [-4.336, 4.336, 3.833], [-4.336, 8.672, 3.833], [0.0, 0.0, 3.833], [0.0, 6.504, 5.366], [0.0, 10.84, 5.366], [-4.336, 6.504, 5.366], [-4.336, 10.84, 5.366], [0.0, 2.168, 5.366], [-6.498, 6.516, 6.905], [2.165, 6.504, 6.912], [-2.172, 2.162, 6.901], [-2.172, 6.494, 6.898], [-2.164, 10.844, 6.893], [-2.224, 8.669, 8.41], [-6.435, 4.342, 8.418], [2.135, 8.676, 8.433], [-2.146, 4.331, 8.439], [2.164, 4.336, 8.465], [-8.632, 4.336, 9.863], [-0.088, 8.653, 9.945], [-4.348, 8.662, 10.021], [-4.277, 4.337, 10.011], [-0.002, 4.318, 10.013], [-4.347, 10.913, 11.477], [-0.006, 2.092, 11.479], [-0.03, 10.812, 11.511], [0.008, 6.514, 11.531], [-4.236, 6.501, 11.593], [-2.172, 1.213, 12.764], [2.171, 7.379, 12.878], [-2.22, 11.142, 13.048], [-6.488, 6.354, 13.011], [-2.033, 6.739, 13.256], [-6.111, 4.407, 14.651], [-2.321, 9.076, 14.736], [1.705, 3.864, 14.914], [-2.451, 2.432, 15.115], [-1.213, 4.938, 15.093], [2.97, 6.329, 15.125], [-0.063, 0.098, 15.304], [0.346, 7.251, 15.321], [-3.868, 5.74, 15.42], [-0.168, 9.826, 16.449], [-4.464, 8.37, 16.379], [-0.099, 2.66, 16.666], [-5.287, 3.59, 17.605], [-7.972, 4.602, 18.031], [-5.205, 10.768, 17.9], [-2.129, 8.627, 18.162], [-2.157, 1.291, 18.265], [-6.404, 7.134, 18.25], [0.663, 7.514, 18.115], [-0.933, 5.093, 17.992], [-3.669, 6.162, 18.166], [-3.006, 3.785, 19.534], [1.459, 5.26, 19.626], [-2.901, 11.008, 19.568], [0.631, 7.767, 20.929], [-8.031, 4.813, 20.888], [-3.742, 6.322, 20.973], [-2.08, 1.623, 21.138], [-6.62, 7.375, 21.184], [-2.11, 8.769, 21.118], [-4.961, 2.691, 21.163], [-0.674, 4.156, 21.259], [-4.889, 9.813, 21.26], [-1.363, 6.552, 22.694], [2.896, 7.984, 22.63], [-5.728, 5.203, 22.677], [-2.152, 1.8, 23.989], [-6.577, 7.608, 24.098], [-2.081, 8.998, 24.034]]}}], "notes_on_the_results": {"notes": ["the search could add or remove atoms at the chemical potentials given, as if from a reservoir, and the interface energy includes what that gained; had the two crystals been their only source, with pure elements left over, the same cells would give 0.58 J/m², or less if those elements reacted in turn", "the calculated gap is 0.2 to 0.4 eV narrower than the measured one"]}, "run_times": ["structure search with the learned potential PET-MAD, 2 runs (146 to 179 atoms): 554 to 595 s each on 16 vCPUs (AMD EPYC, Intel Xeon).", "r²SCAN relaxation in our DFT code (179 atoms): 148 s on 60 vCPUs (AMD EPYC).", "r²SCAN single point in our DFT code (179 atoms): 1,001 s on 60 vCPUs (AMD EPYC).", "r²SCAN relaxation in our DFT code (146 atoms): 211 s on 16 vCPUs (AMD EPYC).", "r²SCAN single point in our DFT code (146 atoms): 239 s on 60 vCPUs (Intel Xeon)."]}